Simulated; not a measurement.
{"formula": "YSc2N3", "space_group": "Immm", "property": "lattice thermal conductivity", "of": {"temperature_K": 600}, "method": {"name": "the phonons' Boltzmann equation with three-phonon, four-phonon and isotope scattering, and wave-like tunnelling between branches, on forces from r²SCAN", "program": "The DFT code, phono3py 4.13 and FourPhonon 1.3, with our own scripts for the force constants", "known_error": "In our test of r²SCAN near 300 K on 7 crystals with such strongly damped phonons, it was typically a factor of 1.4 from the measured value, and mostly too low."}, "notes": ["Y and Sc are ordered here on sites with like surroundings, over which a real sample may mix them at random. The conductivity is the ordered model's. Scattering by disorder is left out, so the disordered alloy's may be several times lower, above all where it mixes unlike masses.", "The conductivity is a mean over directions, for the perfect lattice as it is at 0 K, whether or not that survives to this temperature.", "The force constants were fitted to the forces in 156 randomly displaced supercells, with Born charges found by perturbation theory with r²SCAN.", "The strongest bonds set the cubic forces' share, which says little of a loosely held atom.", "The carriers' medians are weighted by the heat that each mode carries, and that of the free path needn't be the product of the other two. These medians follow whichever modes still carry the heat, so more scattering can raise them.", "Branches are counted from the lowest at each wavevector.", "The phonons' mesh has 2,210 wavevectors, and a listed mode's share of the heat is that of all its equivalent wavevectors together. The modes nearest Γ also stand for the longer waves that the mesh misses, so their shares, and those of the lowest frequencies, depend on the mesh. The four-phonon rates are sampled at random, so the lifetime and share of a mode that is scattered mostly that way can be far off.", "Tunnelling between branches is in the conductivity, and is left out of the shares of the heat and of the medians.", "The grains' walls are taken to scatter every phonon. The values by axis within one grain have the bulk crystal's tunnelling.", "An element's sites are numbered in the order in which the structure lists them.", "Wavevectors q are in the reciprocal axes of the conventional cell."], "caution": "Some of these results are doubtful; see the notes after them.", "values": {"conductivity_W_per_m_K": 5.3, "conductivity_by_axis_W_per_m_K": {"a": 6.0, "b": 5.2, "c": 4.6}, "isotopically_pure_conductivity_W_per_m_K": 5.3, "conductivity_in_100_nm_grains_W_per_m_K": 4.1, "conductivity_by_axis_within_one_100_nm_grain_W_per_m_K": {"a": 4.9, "b": 3.9, "c": 3.6}, "frequency_below_which_heat_is_carried_in_100_nm_grains_cm-1": {"50%": 147, "90%": 373}, "percent_of_heat_by_the_lowest_three_branches_in_100_nm_grains": 60, "lattice_thermal_diffusivity_mm2_per_s": 1.7, "isochoric_heat_capacity_MJ_per_m3_K": 3.11, "heat_carriers": {"median_free_path_nm": 12, "median_speed_km_per_s": 4.5, "median_lifetime_ps": 2.1, "percent_of_heat_capacity_that_carries_half_the_heat": 0.82}, "frequency_below_which_heat_is_carried_cm-1": {"50%": 112, "90%": 343}, "percent_of_heat_by_frequency_cm-1": {"0 to 50": 19, "50 to 100": 27, "100 to 150": 17, "150 to 200": 8, "200 to 250": 6, "250 to 300": 8, "300 to 350": 6, "350 to 400": 3, "400 to 450": 2, "over 450": 4}, "percent_of_heat_by_branch": {"1": 15, "2": 32, "3": 22, "4": 2, "5": 2, "6": 2, "7 to 18": 24}, "modes_that_carry_the_most_heat": [{"branch": 2, "at": "q = (0, 1/13, 0)", "equivalent_wavevectors": 2, "frequency_cm-1": 30, "speed_km_per_s": 5.4, "lifetime_ps": 66, "percent_of_heat": 3.3}, {"branch": 2, "at": "q = (1/17, 1/13, 1/5)", "equivalent_wavevectors": 8, "frequency_cm-1": 57, "speed_km_per_s": 5.1, "lifetime_ps": 18, "percent_of_heat": 2.9}, {"branch": 2, "at": "q = (1/17, 0, 0)", "equivalent_wavevectors": 2, "frequency_cm-1": 33, "speed_km_per_s": 5.4, "lifetime_ps": 49, "percent_of_heat": 2.8}, {"branch": 1, "at": "q = (0, 1/13, 0)", "equivalent_wavevectors": 2, "frequency_cm-1": 30, "speed_km_per_s": 5.3, "lifetime_ps": 56, "percent_of_heat": 2.8}, {"branch": 2, "at": "q = (1/17, 0, 1/5)", "equivalent_wavevectors": 4, "frequency_cm-1": 49, "speed_km_per_s": 5.2, "lifetime_ps": 26, "percent_of_heat": 2.5}, {"branch": 2, "at": "q = (0, 0, 1/5)", "equivalent_wavevectors": 2, "frequency_cm-1": 37, "speed_km_per_s": 5.3, "lifetime_ps": 36, "percent_of_heat": 2.3}, {"branch": 3, "at": "q = (1/17, 1/13, 0)", "equivalent_wavevectors": 4, "frequency_cm-1": 72, "speed_km_per_s": 8.8, "lifetime_ps": 9.0, "percent_of_heat": 2.3}, {"branch": 3, "at": "q = (0, 1/13, 1/5)", "equivalent_wavevectors": 4, "frequency_cm-1": 78, "speed_km_per_s": 8.7, "lifetime_ps": 8.4, "percent_of_heat": 2.3}], "heat_capacity_weighted_anharmonic_linewidth_percent_of_frequency": 5.5, "cubic_forces_at_classical_thermal_displacements_percent_of_harmonic": 15, "four_phonon_percent_of_heat_carrying_phonons_scattering": 17, "tunnelling_percent_of_conductivity": 12}, "structure": {"cell": {"a": 3.27, "b": 4.663, "c": 9.843}, "sites": [["Y", "2a", 0, 0, 0], ["Sc", "4i", 0, 0, 0.3315], ["N", "2d", 0.5, 0, 0.5], ["N", "4j", 0.5, 0, 0.1762]], "relaxed_in": "r²SCAN", "starting_structure": "a calculated one from the Alexandria database"}, "ground_state": {"method": "r²SCAN", "program": "dft", "energy_above_hull_meV_per_atom": 62, "magnetic_order": "none"}, "notes_on_the_results": {"notes": ["The conductivity would be 21% higher without four-phonon scattering, and 1% lower in the relaxation-time approximation.", "Our own correction for the longest sound waves, which phono3py's mesh samples poorly, gives 11% of the conductivity.", "Tunnelling isn't calculated again for the mean values without four-phonon scattering, with one isotope of each element and in grains, but is held at 0.61 W/(m K).", "By the fitted force constants, the lowest optical mode at Γ is 161 cm⁻¹, moving the atoms mostly along a, with 66% of its kinetic energy on N (61% on N1) and 32% on Sc; and the lowest mode of the waves that double the cell, at the zone-boundary point q = (0, 0, 1), is 125 cm⁻¹, moving the atoms mostly along a, with 80% of its kinetic energy on Y and 17% on Sc.", "At 600 K its phonons are strongly damped. Heat then also shifts their frequencies, which is left out, and can change the value by a third or more.", "A separate calculation of its harmonic spectrum, by frozen waves, found no imaginary mode at its own wavevectors.", "The remaining notes are on the crystal's structure and ground state.", "In r²SCAN, a gap as narrow as this crystal's is often half the real one, or less."]}, "run_times": {"this_property": ["Drawing of randomly displaced supercells: 1 s on 4 vCPUs (AMD EPYC).", "r²SCAN single point, 150 runs: from 9 s (18 atoms, 100 k-points) to 35 s (30 atoms, 120 k-points) on 16 vCPUs (AMD EPYC), summing to 41 min.", "r²SCAN single point, 10 runs (18 atoms): from 29 s to 37 s (both of those: 75 k-points) on 4 vCPUs (AMD EPYC), summing to 5.6 min.", "r²SCAN DFPT permittivity and Born charges with their ground state (6 atoms, 320 k-points, 2,160-point k-mesh for the density and further k-points of its own for the field's response): 55 s on 16 vCPUs (AMD EPYC).", "phono3py and FourPhonon, phonon Boltzmann transport with three-phonon scattering and randomly sampled four-phonon processes, after a fit of force constants to given forces (6 atoms, 2,210 three-phonon q-points): 5.7 min on 16 vCPUs (AMD EPYC).", "Together these used 13 vCPU-hours."]}}